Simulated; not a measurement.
{"title": "Diffusion of O through V₂AlC, as an interstitial", "series": ["Light impurities in V₂AlC, between the sites", "O in conducting carbides, between the sites"], "method": "Plane-wave PAW DFT in VASP 6.6.1, in a neutral periodic cell of the ideal crystal, of fixed size, with no spin–orbit coupling. The supercells have no spin, though PBEsol tested the guest's main structures for a moment. The learned potentials PET-MAD-S 1.6 and PET-OMAD-S 1.0 proposed structures and shaped the optimiser's steps, and give none of the values. r²SCAN relaxed them with quicker settings: a coarse 2×2×2 k-mesh, a smearing of 0.2 eV, a cutoff of 400 eV, and softer PAW datasets, some with fewer semicore shells. Those also gave the guest's force constants, by central differences with the host held still. Its final energies are single points at 500 eV, with the recommended or harder datasets, on a 5×5×5 mesh in the coarse mesh's density (Harris's energy), extrapolated from a smearing of 0.1 eV to none. For those each structure was given any symmetry that it had within 0.1 Å, and stretched to those datasets' lattice, which was relaxed at 800 eV. r²SCAN+rVV10, PBEsol and RPBE gave single points at those structures on the coarse mesh, stretched to each one's own lattice (for r²SCAN+rVV10 only to first order, by the pressure), and take r²SCAN's correction for the mesh and its force constants. Each relaxed its own gases and elements.", "search": "Between them the potentials found 25 forms and tried 108 paths. r²SCAN's runs on those that could matter numbered 25 for single points, 1 for relaxations and 2 for searches for saddles. Each new saddle that converged was followed down to its ends. Twenty random cases were searched again, harder and from another seed but with the same potentials. They gave no path that was over 0.02 eV (1%) lower. The guest may push out a host atom that stays near, but the crystal has no other defect. In a real film, grain boundaries are often much faster than the lattice.", "definitions": "A migration barrier is the highest saddle of the lowest path found on which the guest can travel without end in those directions, over its lowest form. Directions are on the conventional cell's three axes. The diffusivity is a lone interstitial's, from harmonic transition-state theory for each hop found, summed over the crystal's network of them. It counts only the guest's own vibrations, and leaves out the host's, tunnelling, recrossing, expansion, melting and changes of phase. The theory fails where a barrier is under a few kT, and an error of 0.1 eV is 0.75 decades at 400 °C. The activation energy and D₀ are those of the tangent to ln D against 1/kT. The permeability is the interstitials' steady flux times a film's thickness, with 1 bar of each named gas on one side and no guest on the other. It assumes a dilute solution, surfaces in equilibrium with the gases, and that no compound of the guest forms, so under a reactive gas it's only a coefficient, to be scaled down to the guest's real activity. A relaxation volume is the defect's swelling of the crystal at a fixed shape: the rise in the cell's pressure times its volume, over the bulk modulus for an even scaling of the perfect crystal. A free crystal's can differ much where the crystal is anisotropic or its atoms shift under pressure, and a small one even in sign. The strain energy is roughly what the even swelling would release, and hasn't been taken off.", "known_errors": "The main method was set against measurements of B, C, N or O in compounds: 1 of its activation energies was off by 8% (0.17 eV too high). That had too few cases for a verdict. Any other quantity here is unchecked. In tests, a still finer mesh moved barriers by up to 0.04 eV (3%) in eight cases, harder datasets at 600 eV by up to 0.01 eV (1%) in six, and a self-consistent density by as much in five. The fine mesh's own correction can be 0.2 eV (about 10%), so the path that the coarse one chose may not be quite the lowest. The cell's size wasn't tested. Relaxation volumes come from the coarse mesh, and were up to 12% off for five interstitials, and probably about 20% for copper's vacancy, though one doubtful test gave 50%. A hop that seemed to lie well under the highest had only one single point, which can miss its top.", "host": {"name": "V₂AlC", "structure": "layered MAX phase", "space_group": "P6_3/mmc (194)", "r²SCAN lattice constants, Å": [2.886, 2.886, 13.117], "r²SCAN bulk modulus, under a uniform stretch with no relaxation, GPa": 218, "supercell": "128 sites, about 12 Å or more from their images", "formation energy, eV per atom": {"r²SCAN": -0.61, "r²SCAN+rVV10": -0.61, "PBEsol": -0.58, "RPBE": -0.55}, "r²SCAN mean Bader charges, e": {"V": 1.0, "Al": -0.28, "C": -1.73}}, "traps": "In r²SCAN, the Al vacancy binds this guest by 0.39 eV. In r²SCAN, the C vacancy binds this guest by 1.30 eV. In r²SCAN, the V vacancy binds this guest by 0.40 eV. Such traps lower the effective diffusivity, but not the steady permeation by interstitials.", "values": {"migration barrier within the (0 0 1) plane, eV": {"static": {"r²SCAN": 2.15, "r²SCAN+rVV10": 2.17, "PBEsol": 1.97, "RPBE": 1.84}, "with zero-point energies": {"r²SCAN": 2.12, "r²SCAN+rVV10": 2.14, "PBEsol": 1.94, "RPBE": 1.81}}, "migration barrier in all three dimensions, eV": {"static": {"r²SCAN": 5.62, "r²SCAN+rVV10": 5.66, "PBEsol": 5.44, "RPBE": 5.24}, "with zero-point energies": {"r²SCAN": 5.61, "r²SCAN+rVV10": 5.65, "PBEsol": 5.43, "RPBE": 5.23}}, "agreement": "r²SCAN, r²SCAN+rVV10, PBEsol and RPBE put the lowest static barrier from 1.84 to 2.17 eV, a spread of 15% of r²SCAN's value.", "diffusivity in the fastest direction": {"direction, in r²SCAN at 400 °C": "within the (0 0 1) plane", "log₁₀ D, with D in m²/s": {"100 °C": {"r²SCAN": -34.9, "r²SCAN+rVV10": -35.2, "PBEsol": -32.4, "RPBE": -30.7}, "400 °C": {"r²SCAN": -22.0, "r²SCAN+rVV10": -22.2, "PBEsol": -20.6, "RPBE": -19.7}, "800 °C": {"r²SCAN": -16.0, "r²SCAN+rVV10": -16.1, "PBEsol": -15.2, "RPBE": -14.6}}, "activation energy at 400 °C, eV": {"r²SCAN": 2.14, "r²SCAN+rVV10": 2.17, "PBEsol": 1.96, "RPBE": 1.84}, "log₁₀ D₀ at 400 °C, with D₀ in m²/s": {"r²SCAN": -6.0, "r²SCAN+rVV10": -6.0, "PBEsol": -6.0, "RPBE": -6.0}}, "diffusivity in the slowest direction": {"direction, in r²SCAN at 400 °C": "along [0 0 1]", "log₁₀ D, with D in m²/s": {"100 °C": {"r²SCAN": -81.1, "r²SCAN+rVV10": -81.7, "PBEsol": -78.6, "RPBE": -76.0}, "400 °C": {"r²SCAN": -47.3, "r²SCAN+rVV10": -47.6, "PBEsol": -45.9, "RPBE": -44.5}, "800 °C": {"r²SCAN": -31.6, "r²SCAN+rVV10": -31.8, "PBEsol": -30.8, "RPBE": -29.8}}, "activation energy at 400 °C, eV": {"r²SCAN": 5.62, "r²SCAN+rVV10": 5.66, "PBEsol": 5.44, "RPBE": 5.24}, "log₁₀ D₀ at 400 °C, with D₀ in m²/s": {"r²SCAN": -5.2, "r²SCAN+rVV10": -5.2, "PBEsol": -5.2, "RPBE": -5.2}}, "log₁₀ of the permeability in the fastest direction, in atoms m⁻¹ s⁻¹": {"under O₂": {"100 °C": {"r²SCAN": 33.4, "r²SCAN+rVV10": 34.6, "PBEsol": 33.7, "RPBE": 27.8}, "400 °C": {"r²SCAN": 26.3, "r²SCAN+rVV10": 27.0, "PBEsol": 26.5, "RPBE": 23.3}, "800 °C": {"r²SCAN": 23.1, "r²SCAN+rVV10": 23.5, "PBEsol": 23.2, "RPBE": 21.2}}, "under H₂O and H₂": {"100 °C": {"r²SCAN": 5.1, "r²SCAN+rVV10": 6.3, "PBEsol": 3.4, "RPBE": 1.1}, "400 °C": {"r²SCAN": 11.8, "r²SCAN+rVV10": 12.5, "PBEsol": 10.8, "RPBE": 9.6}, "800 °C": {"r²SCAN": 15.1, "r²SCAN+rVV10": 15.5, "PBEsol": 14.5, "RPBE": 13.7}}}}, "the lowest form, in r²SCAN": {"form": "The guest lies 1.67 Å from the nearest site, which is one of Al.", "guest's nearest atoms' distances, Å": {"Al": [1.85, 1.85, 1.85], "V": [2.14, 2.14]}, "guest's Bader charge, e": -1.77, "guest's Bader volume, Å³": 11.2, "quanta of the guest's vibrations, meV": [54, 66, 66], "relaxation volume, Å³": 3.7, "strain energy of the fixed cell, eV": 0.01, "atoms around the guest (x y z from it, Å)": "Al 1.60 -0.92 0.00; Al -1.60 -0.92 0.00; Al 0.00 1.85 0.00; V 0.00 0.00 -2.14; V 0.00 0.00 2.14; Al 2.89 1.67 0.00; Al -2.89 1.67 0.00; Al 0.00 -3.34 0.00"}, "the highest saddle for travel within the (0 0 1) plane, in r²SCAN": {"on a hop in which": "the guest moves 1.91 Å", "form": "The guest lies 1.58 Å from the nearest site, which is one of Al.", "guest's nearest atoms' distances, Å": {"Al": [1.8, 1.8], "V": [1.94]}, "guest's Bader charge, e": -1.66, "guest's Bader volume, Å³": 11.3, "quanta of the guest's vibrations across the path, meV": [58, 72], "relaxation volume, Å³": 6.7, "strain energy of the fixed cell, eV": 0.02, "atoms around the guest (x y z from it, Å)": "Al 0.97 -1.37 0.66; Al -0.70 1.53 0.66; V 0.92 0.53 -1.63; Al -2.05 -1.18 0.66; V -0.53 -1.98 -1.57; V -1.98 0.53 -1.57; C -0.55 -0.32 -2.71; Al 2.46 1.42 0.62; V 0.90 0.52 2.80; V 2.35 -2.00 -1.57; V -0.56 3.03 -1.57; V -0.56 -2.00 2.78; V -2.02 0.52 2.78"}, "the highest saddle for travel in all three dimensions, in r²SCAN": {"on a hop in which": "an atom of C moves 1.91 Å", "form": "The guest is on a site of C, 0.11 Å from its centre. Site with no atom of its own within 0.7 Å: C (3.0 Å from the guest). An atom of C (3.2 Å from the guest) lies off the sites, or shares one. An atom of C (3.6 Å from the guest) lies off the sites, or shares one.", "guest's nearest atoms' distances, Å": {"V": [1.94, 1.99, 2.0, 2.02, 2.07, 2.07]}, "guest's Bader charge, e": -1.37, "guest's Bader volume, Å³": 8.5, "quanta of the guest's vibrations, meV": [57, 59, 73], "relaxation volume, Å³": 8.0, "strain energy of the fixed cell, eV": 0.03, "atoms around the guest (x y z from it, Å)": "V 0.13 -1.50 -1.23; V -0.03 1.64 1.12; V -1.43 -0.87 1.09; V 1.45 -0.90 1.08; V -1.48 0.78 -1.22; V 1.47 0.80 -1.22; C 1.40 2.41 -0.04; C -1.47 2.43 -0.05; C 2.88 -0.07 -0.07; C -2.89 -0.09 -0.07; C 1.43 -2.55 -0.09; C -1.23 -2.71 -1.30; V 2.87 1.58 1.08; V -0.04 3.25 -1.18; V -2.91 1.58 1.07"}, "path": {"about": "These hops can be repeated without end, with any steps between forms that differ by under 0.35 Å, which are taken to have no barrier and aren't listed. Energies here are r²SCAN's with the quicker settings, which can be 0.1 eV or more off, over form A, which is the lowest. A form with no energy wasn't fully relaxed in DFT, and its shape may be a learned potential's.", "forms": {"A": {"energy, eV": 0.0, "form": "The guest lies 1.67 Å from the nearest site, which is one of Al.", "guest's nearest atoms' distances, Å": {"Al": [1.85, 1.85, 1.85], "V": [2.14, 2.14]}}, "B": {"energy, eV": null, "form": "The guest lies 1.91 Å from the nearest site, which is one of Al.", "guest's nearest atoms' distances, Å": {"Al": [2.0, 2.0, 2.0], "V": [2.04, 2.05, 2.05], "C": [2.48]}}}, "hops": [{"from": "A", "to": "B", "in which": "the guest moves 1.91 Å", "top, eV": 2.15}, {"from": "B", "to": "A", "in which": "the guest moves 1.91 Å", "top, eV": 2.15}]}, "notes_on_the_results": {"doubts": ["At a limiting saddle it's mostly the host's atoms that move, so its prefactor assumes a quantum of 20 meV for them."]}, "run_times": ["a perfect crystal, relaxed in r²SCAN in VASP, 5 runs (1 to 8 atoms): 50 to 618 s each on 32 vCPUs (AMD EPYC, Intel Xeon).", "a perfect crystal, relaxed in PBEsol in VASP, 4 runs (1 to 8 atoms): 27 to 374 s each on 32 vCPUs (AMD EPYC).", "a perfect crystal, relaxed in RPBE in VASP, 4 runs (1 to 8 atoms): 27 to 439 s each on 32 vCPUs (AMD EPYC, Intel Xeon).", "a perfect crystal, relaxed in r²SCAN+rVV10 in VASP, 4 runs (1 to 8 atoms): 52 to 919 s each on 32 vCPUs (AMD EPYC).", "a reference gas, relaxed in r²SCAN in VASP, with its vibrations, 3 runs (2 to 3 atoms): 197 to 478 s each on 16 vCPUs (AMD EPYC).", "a reference gas, relaxed in PBEsol in VASP, with its vibrations, 3 runs (2 to 3 atoms): 195 to 297 s each on 16 vCPUs (AMD EPYC, Intel Xeon).", "a reference gas, relaxed in RPBE in VASP, with its vibrations, 3 runs (2 to 3 atoms): 90 to 297 s each on 16 vCPUs (AMD EPYC, Intel Xeon).", "a reference gas, relaxed in r²SCAN+rVV10 in VASP, with its vibrations, 3 runs (2 to 3 atoms): 550 to 1,077 s each on 16 vCPUs (AMD EPYC).", "single points in r²SCAN and r²SCAN+rVV10 in VASP, with Bader charges by critic2, and r²SCAN's levels on the fine mesh, 4 runs (128 to 129 atoms): 2,729 to 9,330 s each on 32 vCPUs (AMD EPYC).", "a PBEsol single point in VASP, on the coarse mesh, 4 runs (128 to 129 atoms): 748 to 1,154 s each on 16 vCPUs (AMD EPYC, Intel Xeon).", "a RPBE single point in VASP, on the coarse mesh, 4 runs (128 to 129 atoms): 1,321 to 1,724 s each on 16 vCPUs (AMD EPYC, Intel Xeon).", "a search for forms and paths with the learned potential PET-MAD-S 1.6, which only proposes structures (129 atoms): 2,071 s on 8 vCPUs (AMD EPYC).", "a search for forms and paths with the learned potential PET-OMAD-S 1.0, which only proposes structures (129 atoms): 1,752 s on 8 vCPUs (AMD EPYC).", "the choice of the next runs, with any further paths from the learned potential PET-MAD-S 1.6, 4 runs: 2 to 4 s each on 4 vCPUs (AMD EPYC, Intel Xeon).", "a r²SCAN single point in VASP, to screen a proposed structure, 25 runs (129 atoms): 787 to 2,487 s each on 16 vCPUs (AMD EPYC, Intel Xeon).", "a r²SCAN relaxation in VASP, with the guest's force constants (129 atoms): 2,519 s on 32 vCPUs (AMD EPYC).", "a r²SCAN search for a saddle in VASP, with the guest's force constants and a descent to its ends, 2 runs (129 atoms): 6,103 to 6,184 s each on 32 vCPUs (AMD EPYC).", "PBEsol single points in VASP, with and without spin, 2 runs (129 atoms): 1,811 to 1,961 s each on 16 vCPUs (AMD EPYC, Intel Xeon)."]}